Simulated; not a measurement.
{"material": "TiNi₂Ga on c-BN(001)", "family": "contacts to nitride semiconductors", "design": {"semiconductor": "c-BN", "face": "(001)", "contact": "TiNi2Ga"}, "name": "TiNi₂Ga on c-BN(001)", "semiconductor": "c-BN", "semiconductor_face": "(001)", "contact": "TiNi2Ga", "contact_structure": "relaxed from COD 1522461", "contact_space_group": "Fm-3m", "spin": "none, so any magnetic order is left out", "terminating_element": null, "segregated_element": null, "method": "Periodic cells of alternating semiconductor and contact, each with two interfaces and its own orientation of the contact, which takes the strain. The learned potential PET-MAD chose each cell's endings and arrangement. Our DFT code then relaxed all but the semiconductor's middle in r²SCAN (PAW, 480 eV). A barrier joins r²SCAN's Fermi level to the bulk's HSE06 band edges through the electrostatic potential in that middle, with spin–orbit coupling in the valence edge. It and the interface energy are means of the cell's two interfaces. The interface energy is against the bulk semiconductor and the strained contact, whose strain energy is the learned potential's, at the chemical potentials given, which are in the middle of any range that is left free, and against the pure element for any added atoms. That with no reservoir has each cell at the potentials that favour it least, of those that the two crystals allow. A relaxation has settled once its forces are under 0.12 eV/Å and the next step promises under 0.03 eV, or once they are under 0.35 eV/Å and two steps have gained under 0.03 eV.", "check_against_measurements": {"summary": "This method failed its comparison with measurements on such contacts. Against published electron barriers of 13 contacts on GaN and AlN, it was 1.16 eV off (root mean square), though studies of n-type and p-type layers differ by more than that among themselves. Within one study, the difference between two contacts was 1.00 eV off, which is worse than the 0.42 eV of predicting none. AlGaN₂, BN, most compounds and interface energies are unchecked. That comparison came before the search was made to favour stoichiometric faces, and a rerun of most of its cases was still worse than predicting none. The calculated gaps of GaN and AlN are 3.15 and 5.61 eV, against a measured 3.43 (Liu et al., MRS Proceedings) and 6.02 (Physical Review B 82, 075208, 2010). So these values are this method's, and aren't known to be a real contact's.", "properties": {}}, "notes": ["with one cell, the barrier is that of the arrangement found, and another search could give a different one", "every interface is clean and at 0 K; the search lets the outer 3 to 4 Å of each crystal mix, which for a reactive metal can take up most or all of the contact, as that may be only 11 Å thick", "the search is short and can miss the lowest arrangement, and the barriers have no image lowering or band bending", "the k-mesh is shifted to leave out the zone's centre, so states at a band's very edge aren't sampled; a negative barrier means that the Fermi level lies in the band, and its size is rough", "VASP supplied the band edges' small steps from the k-mesh to the true extrema, and the spin–orbit shift", "in choosing the cells, any more or less N than a stoichiometric face has was priced at whichever end of the semiconductor's range of chemical potentials favours it least"], "electron_barrier_eV": 2.98, "hole_barrier_eV": 2.8, "hse06_band_gap_eV": 5.78, "interface_energy_J_per_m2": 4.02, "interface_energy_with_no_reservoir_J_per_m2": 4.71, "values_are": "means over the cells", "cells_without_a_result": 0, "barrier_standard_error_eV": 0.27, "barrier_standard_error_is": "from the 0.27 eV by which such a contact's cells usually scatter", "chemical_potentials_against_the_elements_eV": {"B": -1.32, "N": -1.32, "Ti": -0.75, "Ni": -0.37, "Ga": -0.75}, "cells": [{"contact_face": "(100)", "contact_strains_percent": [-2.1, -2.1], "area_angstrom2": 32.6, "formula": "B50Ga10N51Ni16Ti10", "electron_barrier_eV": 2.98, "hole_barrier_eV": 2.8, "interface_energy_J_per_m2": 4.02, "rough_electron_barriers_at_the_semiconductors_upper_and_lower_faces_from_the_field_in_its_middle_eV": [2.92, 3.04], "k_mesh": [6, 6, 1], "largest_force_eV_per_angstrom": 0.347, "relaxation_settled": true, "thickest_mixed_layer_angstrom": 0.0, "contact_atoms": 36, "contact_atoms_over_3.6_angstrom_from_the_semiconductors": 21, "structure_from_the_learned_potential": {"lattice_angstrom": [[2.555, 5.11, 0.0], [-5.11, 2.555, 0.0], [-0.347, 1.83, 33.181]], "species": ["Ga", "Ga", "Ti", "Ti", "Ni", "Ni", "Ni", "Ni", "Ti", "Ga", "Ga", "Ti", "N", "N", "N", "B", "B", "B", "B", "B", "N", "N", "N", "N", "N", "B", "B", "B", "B", "B", "N", "N", "N", "N", "N", "B", "B", "B", "B", "B", "N", "N", "N", "N", "N", "B", "B", "B", "B", "B", "N", "N", "N", "N", "N", "B", "B", "B", "B", "B", "N", "N", "N", "N", "N", "B", "B", "B", "B", "B", "N", "N", "N", "N", "N", "B", "B", "B", "B", "B", "N", "N", "N", "N", "N", "B", "B", "B", "B", "B", "N", "N", "N", "N", "N", "B", "B", "B", "B", "B", "N", "N", "N", "N", "N", "B", "B", "B", "B", "B", "N", "N", "N", "Ti", "Ti", "Ga", "Ga", "Ni", "Ni", "Ni", "Ni", "Ga", "Ti", "Ti", "Ga", "Ni", "Ni", "Ni", "Ni", "Ga", "Ga", "Ti", "Ti", "Ni", "Ni", "Ni", "Ni"], "cartesian_positions_angstrom": [[1.175, 2.732, -14.594], [-2.664, 1.453, -14.469], [-1.409, 3.999, -14.427], [-0.1, 0.178, -14.398], [-0.665, 2.16, -13.022], [-2.078, 5.849, -13.0], [0.559, 4.488, -12.897], [-3.397, 3.606, -12.826], [-2.608, 1.478, -11.714], [-0.084, 0.088, -11.457], [-1.465, 4.018, -11.357], [0.982, 2.835, -11.02], [-2.738, 6.294, -9.904], [0.047, 1.36, -9.892], [-2.585, 1.316, -9.888], [-1.338, 6.354, -9.112], [-1.308, 1.302, -9.066], [-0.846, 3.818, -9.038], [1.169, 3.826, -8.926], [-4.108, 3.824, -8.827], [-1.256, 5.088, -8.174], [-1.255, 2.575, -8.155], [-3.85, 2.549, -8.134], [1.261, 5.126, -8.091], [-3.83, 5.067, -8.051], [-2.547, 2.572, -7.238], [-2.526, 5.07, -7.222], [-0.004, 5.132, -7.215], [2.524, 5.1, -7.191], [-0.023, 2.542, -7.165], [-2.547, 6.374, -6.326], [-2.556, 1.288, -6.328], [-2.545, 3.819, -6.31], [-0.004, 3.838, -6.307], [-0.018, 1.263, -6.291], [-1.274, 6.392, -5.414], [-1.289, 1.274, -5.399], [1.281, 3.826, -5.411], [-1.279, 3.828, -5.397], [-3.832, 3.825, -5.407], [1.272, 5.101, -4.515], [-1.278, 5.109, -4.515], [-3.837, 5.106, -4.52], [-1.281, 2.55, -4.502], [-3.834, 2.553, -4.513], [-0.002, 5.109, -3.604], [-2.562, 2.556, -3.6], [-2.56, 5.113, -3.608], [-0.002, -0.001, -3.605], [0.003, 2.555, -3.6], [0.0, 6.387, -2.71], [-2.555, 3.832, -2.71], [-2.555, 6.387, -2.71], [0.0, 1.278, -2.71], [0.0, 3.832, -2.71], [1.278, 3.832, -1.807], [-1.278, 1.278, -1.807], [-1.278, 3.832, -1.807], [-1.278, 6.387, -1.807], [-3.832, 3.832, -1.807], [1.278, 5.11, -0.903], [-1.278, 2.555, -0.903], [-1.278, 5.11, -0.903], [-3.832, 2.555, -0.903], [-3.832, 5.11, -0.903], [-2.555, 5.11, 0.0], [0.0, 0.0, 0.0], [0.0, 2.555, 0.0], [0.0, 5.11, 0.0], [-2.555, 2.555, 0.0], [-2.555, 6.387, 0.903], [0.0, 1.278, 0.903], [0.0, 3.832, 0.903], [0.0, 6.387, 0.903], [-2.555, 3.832, 0.903], [-1.278, 3.832, 1.807], [-1.278, 6.387, 1.807], [-3.832, 3.832, 1.807], [1.278, 3.832, 1.807], [-1.278, 1.278, 1.807], [-1.278, 5.11, 2.71], [-3.832, 2.555, 2.71], [-3.832, 5.11, 2.71], [1.278, 5.11, 2.71], [-1.278, 2.555, 2.71], [-0.002, 2.552, 3.6], [0.003, 5.107, 3.603], [-2.553, 2.548, 3.6], [-2.552, 5.112, 3.603], [-0.004, -0.001, 3.61], [-2.548, 3.83, 4.506], [0.004, 3.823, 4.508], [-2.548, 6.393, 4.524], [-2.557, 1.27, 4.517], [-0.01, 1.276, 4.519], [-1.271, 3.824, 5.368], [1.289, 3.81, 5.398], [-3.841, 3.848, 5.392], [-1.261, 6.4, 5.413], [-1.295, 1.283, 5.42], [1.276, 2.55, 6.305], [-1.256, 5.111, 6.303], [-3.824, 2.556, 6.326], [-1.296, 2.561, 6.338], [1.282, 5.12, 6.345], [-0.003, 4.819, 7.037], [-2.562, 2.934, 7.117], [-2.553, 5.037, 7.226], [-0.0, 2.523, 7.256], [-2.513, 7.63, 7.311], [-0.023, 3.83, 8.056], [0.104, 1.256, 8.146], [-2.519, 6.296, 8.149], [-3.182, 3.434, 9.333], [1.011, 4.38, 9.551], [-1.615, 5.875, 9.841], [-0.558, 1.934, 9.876], [-3.644, 5.127, 11.116], [-2.399, 1.422, 11.158], [-1.18, 3.91, 11.154], [-4.83, 2.663, 11.293], [0.81, 4.551, 12.602], [-1.743, 5.813, 12.678], [-0.458, 2.018, 12.683], [-2.989, 3.281, 12.741], [-2.367, 1.315, 14.154], [-3.664, 5.24, 14.185], [-4.964, 2.624, 14.141], [-1.052, 3.939, 14.191], [-0.465, 1.991, 15.685], [-1.73, 5.841, 15.704], [-3.014, 3.272, 15.669], [0.823, 4.562, 15.704], [-1.128, 3.895, 17.198], [-4.888, 2.671, 17.206], [-3.654, 5.148, 17.187], [-2.378, 1.407, 17.227]]}, "structure_relaxed_in_r2scan": {"lattice_angstrom": [[2.555, 5.11, 0.0], [-5.11, 2.555, 0.0], [-0.344, 1.729, 33.306]], "species": ["Ga", "Ga", "Ti", "Ti", "Ni", "Ni", "Ni", "Ni", "Ti", "Ga", "Ga", "Ti", "N", "N", "N", "B", "B", "B", "B", "B", "N", "N", "N", "N", "N", "B", "B", "B", "B", "B", "N", "N", "N", "N", "N", "B", "B", "B", "B", "B", "N", "N", "N", "N", "N", "B", "B", "B", "B", "B", "N", "N", "N", "N", "N", "B", "B", "B", "B", "B", "N", "N", "N", "N", "N", "B", "B", "B", "B", "B", "N", "N", "N", "N", "N", "B", "B", "B", "B", "B", "N", "N", "N", "N", "N", "B", "B", "B", "B", "B", "N", "N", "N", "N", "N", "B", "B", "B", "B", "B", "N", "N", "N", "N", "N", "B", "B", "B", "B", "B", "N", "N", "N", "Ti", "Ti", "Ga", "Ga", "Ni", "Ni", "Ni", "Ni", "Ga", "Ti", "Ti", "Ga", "Ni", "Ni", "Ni", "Ni", "Ga", "Ga", "Ti", "Ti", "Ni", "Ni", "Ni", "Ni"], "cartesian_positions_angstrom": [[1.125, 2.73, -14.588], [-2.717, 1.455, -14.482], [-1.46, 3.995, -14.46], [-0.13, 0.172, -14.419], [-0.727, 2.146, -13.074], [-2.125, 5.842, -13.038], [0.509, 4.517, -12.878], [-3.462, 3.642, -12.754], [-2.68, 1.49, -11.706], [-0.138, 0.108, -11.434], [-1.557, 4.03, -11.307], [0.878, 2.902, -10.984], [-2.726, 6.272, -9.923], [0.02, 1.364, -9.886], [-2.597, 1.308, -9.887], [-1.334, 6.35, -9.115], [-1.332, 1.308, -9.068], [-0.897, 3.814, -9.06], [1.202, 3.827, -8.928], [-4.11, 3.821, -8.84], [-1.265, 5.082, -8.175], [-1.266, 2.576, -8.152], [-3.862, 2.552, -8.139], [1.261, 5.124, -8.095], [-3.824, 5.069, -8.066], [-2.555, 2.573, -7.253], [-2.536, 5.068, -7.232], [-0.008, 5.131, -7.227], [2.522, 5.102, -7.208], [-0.022, 2.537, -7.189], [-2.553, 6.378, -6.335], [-2.566, 1.29, -6.327], [-2.553, 3.817, -6.314], [-0.002, 3.825, -6.316], [-0.018, 1.264, -6.297], [-1.287, 6.388, -5.426], [-1.293, 1.276, -5.408], [1.278, 3.827, -5.419], [-1.277, 3.829, -5.411], [-3.838, 3.83, -5.411], [1.275, 5.104, -4.51], [-1.28, 5.111, -4.511], [-3.834, 5.109, -4.513], [-1.285, 2.552, -4.502], [-3.835, 2.55, -4.516], [-0.002, 5.108, -3.609], [-2.564, 2.556, -3.606], [-2.559, 5.112, -3.609], [0.0, 0.0, -3.61], [-0.002, 2.555, -3.608], [0.0, 6.387, -2.71], [-2.555, 3.832, -2.71], [-2.555, 6.387, -2.71], [0.0, 1.278, -2.71], [0.0, 3.832, -2.71], [1.278, 3.832, -1.807], [-1.278, 1.278, -1.807], [-1.278, 3.832, -1.807], [-1.278, 6.387, -1.807], [-3.832, 3.832, -1.807], [1.278, 5.11, -0.903], [-1.278, 2.555, -0.903], [-1.278, 5.11, -0.903], [-3.832, 2.555, -0.903], [-3.832, 5.11, -0.903], [-2.555, 5.11, 0.0], [0.0, 0.0, 0.0], [0.0, 2.555, 0.0], [0.0, 5.11, 0.0], [-2.555, 2.555, 0.0], [-2.555, 6.387, 0.903], [0.0, 1.278, 0.903], [0.0, 3.832, 0.903], [0.0, 6.387, 0.903], [-2.555, 3.832, 0.903], [-1.278, 3.832, 1.807], [-1.278, 6.387, 1.807], [-3.832, 3.832, 1.807], [1.278, 3.832, 1.807], [-1.278, 1.278, 1.807], [-1.278, 5.11, 2.71], [-3.832, 2.555, 2.71], [-3.832, 5.11, 2.71], [1.278, 5.11, 2.71], [-1.278, 2.555, 2.71], [-0.002, 2.546, 3.608], [-0.0, 5.107, 3.611], [-2.556, 2.556, 3.606], [-2.553, 5.111, 3.612], [-0.001, -0.005, 3.619], [-2.55, 3.831, 4.508], [0.009, 3.822, 4.507], [-2.556, 6.387, 4.522], [-2.554, 1.278, 4.508], [-0.016, 1.276, 4.517], [-1.274, 3.816, 5.396], [1.289, 3.811, 5.42], [-3.844, 3.826, 5.41], [-1.267, 6.397, 5.42], [-1.295, 1.285, 5.434], [1.289, 2.541, 6.305], [-1.28, 5.117, 6.322], [-3.817, 2.55, 6.324], [-1.291, 2.552, 6.339], [1.27, 5.122, 6.341], [-0.016, 4.844, 7.054], [-2.553, 2.821, 7.167], [-2.568, 5.084, 7.234], [0.018, 2.518, 7.257], [-2.519, 7.637, 7.313], [-0.047, 3.833, 8.047], [0.124, 1.257, 8.126], [-2.531, 6.322, 8.144], [-3.258, 3.264, 9.268], [0.967, 4.291, 9.567], [-1.698, 5.725, 9.814], [-0.63, 1.843, 9.827], [-3.689, 4.98, 11.101], [-2.466, 1.304, 11.112], [-1.245, 3.78, 11.191], [-4.872, 2.581, 11.33], [0.762, 4.441, 12.592], [-1.793, 5.705, 12.684], [-0.5, 1.909, 12.692], [-3.038, 3.174, 12.77], [-2.404, 1.222, 14.21], [-3.718, 5.142, 14.244], [-5.012, 2.518, 14.145], [-1.105, 3.831, 14.18], [-0.507, 1.898, 15.747], [-1.775, 5.735, 15.768], [-3.06, 3.171, 15.725], [0.78, 4.462, 15.775], [-1.149, 3.778, 17.343], [-4.964, 2.567, 17.328], [-3.698, 5.052, 17.264], [-2.409, 1.304, 17.303]]}}], "notes_on_the_results": {"notes": ["the search could add or remove atoms at the chemical potentials given, as if from a reservoir, and the interface energy includes what that gained; had the two crystals been their only source, with pure elements left over, the same cells would give 4.71 J/m², or less if those elements reacted in turn"]}, "run_times": ["structure search with the learned potential PET-MAD (137 atoms): 975 s on 16 vCPUs (AMD EPYC).", "r²SCAN relaxation in our DFT code (137 atoms): 141 s on 16 vCPUs (AMD EPYC).", "r²SCAN single point in our DFT code (137 atoms): 707 s on 16 vCPUs (AMD EPYC)."]}